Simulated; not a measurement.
{"formula": "Pb2MgTeO6", "space_group": "R-3", "property": "relaxed structure and formation energy", "method": {"name": "r²SCAN", "program": "dft", "known_error": "On oxides and halides in our tests, it missed measured formation enthalpies by 0.07 eV per atom and volumes by 1% on average. Its competing phases and elements may have used any of our builds. Put on one zero, their energies agreed within 0.13 meV per atom in nine of ten, but about one magnetic run in fifty ended in another state."}, "notes": ["A learned potential took the relaxation's first steps, and DFT finished it. No distortion of lower symmetry was looked for, except any that an order of spins or orbitals brings, so the crystal may be unstable against one.", "The values with spin–orbit coupling rest on a further run, with no atom moved. All the others leave it out. In our tests on four compounds of Pb, formation energies lay 0.12 eV per atom below measured enthalpies on average without the coupling, and 0.03 below with it.", "The hull is built from a list of measured and predicted phases of these elements, in the same method. Most of those were relaxed by a learned potential and then loosely by DFT, which in a few left the potential's cell as it was.", "Without spin–orbit coupling, which lowers free atoms of Tl, Pb, Bi and Po, the cohesive energy is too high.", "The formation energy is relative to fcc Pb, hcp Mg, trigonal Te and O₂ molecules.", "The gap in r²SCAN is typically 20 to 30% too narrow, by our tests."], "structure": {"cell": {"a": 5.668, "c": 13.778}, "sites": [["Pb", "6c", 0, 0, 0.2516], ["Mg", "3a", 0, 0, 0], ["Te", "3b", 0, 0, 0.5], ["O", "18f", 0.0158, 0.4714, 0.2475]], "relaxed_in": "r²SCAN", "before_relaxation": {"source": "a calculated one from the Alexandria database", "space_group": "R-3", "cell": {"a": 5.741, "c": 13.92}, "sites": [["Pb", "6c", 0, 0, 0.252], ["Mg", "3a", 0, 0, 0], ["Te", "3b", 0, 0, 0.5], ["O", "18f", 0.0163, 0.466, 0.2478]]}}, "values": {"formation_energy_eV_per_atom": -1.618, "energy_above_hull_meV_per_atom": 2, "cohesive_energy_eV_per_atom": 4.28, "band_gap_eV": 3.24, "gap_is_direct": false, "least_direct_gap_eV": 3.58, "density_g_per_cm3": 8.61, "volume_Å3_per_atom": 12.78, "magnetic_order": "none", "formation_energy_with_spin_orbit_eV_per_atom": -1.542, "band_gap_with_spin_orbit_eV": 3.22, "least_direct_gap_with_spin_orbit_eV": 3.32, "dimensions_of_bonding": 3, "is_polar": false, "nearest_neighbours_Å": {"Te–O": 1.93, "Mg–O": 2.09, "Pb–O": 2.63}, "neighbours": {"Pb": "12 O at 2.63 to 3.04 Å [PbO₁₂ cuboctahedron]", "Mg": "6 O at 2.09 Å [MgO₆ octahedron]", "Te": "6 O at 1.93 Å [TeO₆ octahedron]", "O": "1 Te at 1.93 Å, 1 Mg at 2.09 Å and 4 Pb at 2.63 to 3.04 Å"}, "shortest_distances_of_other_pairs_Å": {"Pb–Mg": 3.46, "Pb–Pb": 3.97}, "lowest_mixture_of_other_formulas": [{"formula": "Pb2TeO5", "space_group": "C2/c", "share_of_atoms": 0.356, "formation_energy_eV_per_atom": -1.255, "structure_is_from": "the Materials Project"}, {"formula": "Mg3TeO6", "space_group": "R-3", "share_of_atoms": 0.333, "formation_energy_eV_per_atom": -2.336, "structure_is_from": "the Materials Project"}, {"formula": "Pb5TeO8", "space_group": "P2_1/c", "share_of_atoms": 0.311, "formation_energy_eV_per_atom": -1.269, "structure_is_from": "the Materials Project"}], "energy_above_that_mixture_meV_per_atom": 2}, "measured": ["Measured at an unlisted temperature, in space group Fm-3m: a = 7.984 Å (Baldinozzi et al., Journal of Physics Condensed Matter, 1998; COD 1008899). The relaxed volume is 0.4% larger. The relaxed crystal is less symmetric than the measured one: its cell's shape differs by strains of up to 0.5%, and its atoms are displaced by up to 0.21 Å.", "The measured highest Raman-active phonon that isn't an LO mode is 761 cm⁻¹, by Raman scattering, for the crystal whose published structure has space group Fm-3m (Liegeois-Duyckaerts and Tarte, Spectrochimica Acta Part A, 1974).", "Measured on MgTePb2O6 (Fm-3m): volume 12.79 Å³/atom (diffraction).", "Measured on MgTePb2O6 (Fm-3m): volume 12.72 Å³/atom (diffraction)."], "notes_on_the_results": {"notes": ["Through its 12 O, Pb shares faces with 6 Pb, 4 Mg and 4 Te, and corners with 12 Pb. Through its 6 O, Mg shares faces with 8 Pb, and corners with 6 Te. Through its 6 O, Te shares faces with 8 Pb, and corners with 6 Mg.", "Another structure of this formula, one from the Materials Project in space group R3, is level with the crystal, and has nearly the same volume.", "Another structure of this formula, a measured one (COD 1008899) in space group Fm-3m, lies 4 meV per atom above the crystal, which counts as a tie, and has nearly the same volume.", "No moments survive from a start with parallel spins.", "The band gap is indirect, from a point near k = (0.38, −0.37, 1.17) to Γ. The least direct gap lies at Γ. Here k is in the reciprocal axes of the conventional cell."]}, "run_times": {"relaxation_and_ground_state": ["The learned potential PET-MAD, first guess at the structure, which DFT may not use (10 atoms): 23 s on 4 vCPUs (AMD EPYC).", "r²SCAN single point, 2 runs (10 atoms, 4×4×4 k-mesh): 9 s (spin-polarised) and 9 s on 4 vCPUs (Intel Xeon).", "r²SCAN relaxation (10 atoms, 4×4×4 k-mesh, 6 steps): 11 s on 4 vCPUs (Intel Xeon).", "r²SCAN relaxation (10 atoms, 7×7×7 k-mesh, 2 steps): 8 s on 16 vCPUs (Intel Xeon).", "r²SCAN single point with band energies, 4 runs (10 atoms, 4×4×4 k-mesh): from 6 s (bands at 13 k-points) to 17 s (bands at 89 k-points) on 4 vCPUs (Intel Xeon), summing to 39 s.", "r²SCAN+SOC single point with band energies (10 atoms, 4×4×4 k-mesh, bands at 10 k-points): 21 s on 4 vCPUs (Intel Xeon).", "Together these used 9.6 vCPU-minutes."]}}